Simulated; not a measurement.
{"material": "amorphous In₃₅Sn₃₅Mg₃₀ oxide", "nominal_atomic_percent": {"In": 13.86, "Mg": 11.88, "O": 60.4, "Sn": 13.86}, "how_its_cells_were_made": "The learned potential PET-MAD-S 1.6 cooled 6 melts of about 101 atoms (starting temperature 3500 to 3900 K) at 77 to 260 K/ps, with its pressure corrected to DFT's, to 45% of their starting temperature, and then to 300 K in a few ps. VASP, in r²SCAN+rVV10 without spin, then relaxed each glass's atoms and volume at 0 K. Springs kept the hot anions from pairing. So fast a quench leaves more disorder than a real glass has, and the composition may really crystallise or unmix.", "cell": "Number 6 of 6. One cell's values scatter about the glass's.", "atoms_in_the_cell": {"In": 14, "Mg": 12, "O": 61, "Sn": 14}, "structure": {"method": "A learned potential's quench, last relaxed in r²SCAN+rVV10 by our DFT code.", "cubic_cell_side_angstrom": 10.781, "positions_angstrom": {"In": [[6.89, 2.91, 8.93], [3.99, 2.07, 6.84], [6.87, 5.16, 3.58], [3.94, 5.06, 4.32], [1.69, 2.51, 4.64], [3.03, 9.37, 5.21], [2.4, 6.59, 10.0], [5.94, 2.38, 1.5], [5.99, 10.27, 6.12], [6.5, 7.93, 8.53], [0.73, 10.52, 10.29], [0.12, 6.18, 1.72], [8.03, 2.06, 5.58], [10.4, 2.37, 2.27]], "Mg": [[3.16, 3.9, 1.75], [5.45, 2.4, 4.3], [0.55, 0.35, 6.74], [9.65, 5.62, 8.77], [0.92, 7.86, 7.73], [5.81, 10.21, 2.84], [5.2, 5.43, 10.41], [10.22, 2.44, 9.34], [5.24, 8.84, 0.3], [1.44, 6.56, 4.64], [7.13, 5.26, 6.85], [5.72, 7.61, 4.86]], "O": [[6.45, 3.92, 10.78], [8.13, 1.26, 9.42], [3.05, 7.41, 8.18], [5.06, 3.94, 2.67], [1.98, 0.13, 4.01], [10.25, 9.24, 4.65], [6.82, 7.76, 10.56], [9.46, 6.4, 10.74], [1.55, 8.83, 9.47], [7.84, 5.86, 1.91], [10.19, 4.14, 7.15], [7.19, 9.76, 7.72], [9.12, 9.68, 10.49], [7.4, 8.94, 2.29], [1.77, 1.99, 6.65], [7.2, 0.26, 4.3], [5.88, 1.59, 6.05], [4.79, 1.11, 3.03], [7.64, 8.37, 5.09], [8.91, 3.94, 9.55], [1.52, 10.38, 1.43], [10.63, 5.93, 3.69], [10.68, 0.61, 8.59], [4.96, 9.39, 4.49], [4.81, 2.37, 8.76], [2.6, 5.53, 2.79], [3.73, 3.05, 4.94], [9.66, 0.18, 2.55], [5.08, 6.74, 3.22], [4.12, 9.45, 1.84], [1.31, 3.13, 9.18], [1.7, 7.27, 1.02], [2.61, 0.59, 9.5], [5.39, 7.95, 6.76], [1.44, 4.55, 5.4], [7.52, 3.43, 7.1], [5.71, 5.79, 8.49], [9.89, 8.86, 7.59], [10.24, 2.82, 4.37], [4.9, 9.29, 9.29], [4.26, 7.03, 0.35], [10.39, 1.44, 0.33], [6.56, 0.4, 1.06], [3.22, 6.79, 5.46], [4.0, 10.66, 6.85], [3.78, 2.03, 0.85], [7.23, 3.19, 4.04], [8.23, 6.68, 7.75], [2.03, 8.22, 3.58], [8.21, 2.55, 1.48], [1.73, 9.47, 6.81], [10.39, 4.21, 1.31], [0.87, 5.92, 8.68], [9.28, 0.67, 6.41], [3.37, 4.43, 7.49], [1.83, 2.42, 2.54], [0.11, 6.75, 6.17], [3.35, 4.5, 10.6], [5.65, 5.51, 5.53], [8.35, 5.68, 5.23], [10.07, 8.21, 2.06]], "Sn": [[0.57, 9.54, 2.97], [3.12, 2.57, 9.81], [8.46, 7.95, 0.83], [3.17, 9.65, 8.45], [10.14, 4.74, 5.18], [8.49, 0.64, 0.61], [4.27, 6.25, 7.12], [8.51, 9.7, 3.78], [3.42, 7.4, 2.17], [8.48, 4.46, 0.62], [1.39, 4.25, 7.49], [9.12, 7.63, 6.18], [3.07, 0.61, 2.21], [8.91, 10.51, 8.21]]}}, "density": {"method": "The volume that VASP's r²SCAN+rVV10 gave after the learned potential's quench.", "known_error": "It was 4% from the measured density (root mean square) in 45 oxide glasses and dense films.", "g_per_cm3": 6.01}, "thermal_conductivity": {"method": "Calculated by the harmonic theory of Allen and Feldman, in r²SCAN+rVV10 without spin, by our plane-wave PAW DFT code. That relaxed the cell's atoms again at its volume, to 0.003 eV/Å, and found its force constants by perturbation theory, at 500 eV and Γ. They were interpolated to 4×4×4 wavevectors, with the long-ranged forces of the Born charges. A mode's diffusivity sums its couplings to the others by the heat flux, and we gave that sum's delta function a Gaussian's standard deviation of 1.1 meV, which is four spacings of the lower half of the modes. The modes have Bose–Einstein statistics, and the structure is frozen at every temperature. Anharmonicity, the long free paths of sound waves, any electrons' heat and a film's interfaces are left out.", "known_error": "It usually reads low, and it failed its check on films. For about 55 bulk oxide glasses at room temperature, it gave a median 0.8 of the measured value, and 0.65 to 1.1 for eight in ten. About a quarter of those were measured as diffusivities, which we multiplied by our own heat capacities. For 19 oxide and nitride films the median was 0.8 too, but that range was 0.5 to 1.6, and it predicted the changes between one laboratory's films no better than assuming none. In–Zn and In–Ga–Zn oxides read 0.45 to 0.75, and no oxide of Hf or Zr could be checked. Other temperatures are nearly unchecked, and the cold values can be much lower still, as Si₃N₄'s was at 100 K.", "at_300_k_w_per_m_k": 0.82, "along_x_y_and_z_at_300_k_w_per_m_k": [0.859, 0.769, 0.83], "by_temperature_w_per_m_k": {"100 K": 0.417, "150 K": 0.575, "200 K": 0.688, "250 K": 0.766, "300 K": 0.82, "400 K": 0.885, "500 K": 0.92, "600 K": 0.941}}, "dielectric_response": {"method": "Perturbation theory in r²SCAN+rVV10 by our DFT code, on a shifted 2×2×2 mesh, with the ions' part from the harmonic modes at Γ. One soft mode can dominate that part in a cell.", "known_error": "These weren't themselves checked against measurements. In 356 oxide cells both constants were a median 2% above those of a method in VASP, whose static constant erred by about 25% against measured oxides. That one was 1.6 to 1.8 times too high for five of nine films with much La or Zr, and only 0.4 to 0.6 of the four highest measured constants, those of Nb₂O₅, SrTa₂O₆, LaLuO₃ and a bismuth borate.", "electronic_dielectric_constant": 4.05, "static_dielectric_constant": 15.1, "mean_born_charges_e": {"In": 3.28, "Mg": 2.09, "O": -2.07, "Sn": 3.94}}, "notes_on_the_results": {"remarks": ["2 of the 6 melts showed Bragg peaks at first, and ended amorphous only when cooled again, faster."]}, "run_times": ["r²SCAN+rVV10 relaxation, perturbation theory with a field and Allen–Feldman sums in our DFT code (101 atoms): 541 s on 16 vCPUs (AMD EPYC)."]}